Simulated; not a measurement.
{"material": "amorphous Al₃₈Ca₃₄Si₂₈ oxide", "family": "silicate glasses and oxynitrides", "design": {"base": "Al", "second": "Si", "second_percent": 28, "third": "Ca", "third_percent": 34, "fourth": null, "fourth_percent": 0, "nitrogen": 0}, "nominal_atomic_percent": {"Al": 15.38, "Ca": 13.77, "O": 59.51, "Si": 11.34}, "method": "One cell of this glass, which learned potentials quenched from the melt and DFT then relaxed. One cell's values scatter about the glass's. Springs kept the hot anions from pairing. So fast a quench leaves more disorder than a real glass has, and the composition may really crystallise or unmix. VASP then calculated the cells in r²SCAN+rVV10 at one k-point, without spin. A cell counts as relaxed if no force is over 0.15 eV/Å. A learned potential proposes how the ions follow a strain or a field, and directions in which it slides are pinned. That can leave one cell's modulus a fifth too high. The moduli are Voigt's averages, an upper bound. Neighbours are counted within 1.32 times the cation's usual distance to its three nearest anions, and their means are over the cations. The mean bond length averages each kind of bond's median. The formation energy is from the elements' crystals and molecules, whose runs had their own cutoff and k-meshes, with no correction. The electrons' responses are plain r²SCAN's. The spectrum is of independent electrons on a finer mesh, with the empty bands raised by HSE06's shift. Tauc's line is fitted where α is 30,000 to 200,000 per cm, and no gap is given where it ends well below the cells' lowest transitions. The index is at 633 nm, from ε∞ in a finite field, with that spectrum's dispersion.", "check_against_measurements": {"summary": "Against measurements on dense films and bulk glasses of oxides and oxynitrides, this method's mean error, and its root-mean-square error in a change, were: density 1% low and 5% (45 cases); Young's modulus 18% low and 21% (29 cases); index 1% high and 3% (34 cases); dielectric constant κ 3% low and 37% (76 cases); Tauc gap 13% low and 23% (31 cases, and 1 with no value). Over amorphous materials of all sorts, they were 1% high and 2% for 50 bond lengths, and 1% high and 13% for 53 coordination numbers. No formation energy or thermal conductivity was compared.", "properties": {"density": {"bar": "met", "least_change_taken_as_resolved": "12%"}, "Young's modulus": {"bar": "missed, with an error in a change of 21% (23% among films), against a bar of 11% and 64% for predicting no change", "least_change_taken_as_resolved": "26%"}, "refractive index": {"bar": "missed, with an error in a change of 4.1% among films, against a bar of 3.5% and 19% for predicting no change", "least_change_taken_as_resolved": "7%"}, "dielectric constant κ": {"bar": "missed, with an error in a change of 37% (45% among films), against a bar of 15% and 90% for predicting no change", "least_change_taken_as_resolved": "45%"}, "Tauc gap": {"bar": "missed, with an error in a change of 23%, against a bar of 9% and 39% for predicting no change", "least_change_taken_as_resolved": "26%"}, "mean bond length": {"bar": "missed, with an error in a change of 2.7% among films, against a bar of 2% and 22% for predicting no change", "least_change_taken_as_resolved": "4%"}, "mean coordination number": {"bar": "missed, with an error in a change of 13% (15% among films), against a bar of 10% and 69% for predicting no change", "least_change_taken_as_resolved": "17%"}}}, "atoms_in_the_cell": {"Al": 16, "Ca": 14, "O": 62, "Si": 12}, "density_g_per_cm3": 2.912, "youngs_modulus_gpa": 86.619, "mean_coordination": 4.881, "mean_bond_length_angstrom": 2.008, "formation_energy_ev_per_atom": -3.24, "static_dielectric_constant": 9.161, "refractive_index": 1.654, "tauc_gap_ev": 6.104, "bulk_modulus_gpa": 71.58, "shear_modulus_gpa": 33.358, "electronic_dielectric_constant": 2.691, "hse06_gap_between_levels_at_gamma_ev": 5.254, "failures": [], "structure_from_the_learned_potential": {"cubic_cell_side_angstrom": 10.994, "positions_angstrom": {"Al": [[8.454, 8.917, 6.684], [7.443, 5.204, 2.394], [5.367, 4.394, 8.264], [8.095, 3.438, 8.639], [3.93, 9.846, 8.797], [2.687, 6.995, 5.55], [2.925, 9.014, 3.482], [2.157, 1.59, 1.117], [4.801, 0.052, 10.895], [1.684, 7.442, 9.153], [3.005, 8.39, 0.691], [10.074, 1.371, 9.843], [10.814, 7.361, 6.966], [8.311, 7.982, 1.212], [7.353, 6.914, 4.896], [1.234, 10.546, 8.332]], "Ca": [[0.257, 9.564, 0.759], [4.756, 6.73, 10.005], [0.332, 4.694, 4.346], [1.384, 6.238, 1.755], [6.251, 3.716, 5.383], [8.168, 1.07, 1.145], [9.564, 5.994, 10.018], [4.386, 5.921, 2.922], [10.914, 2.403, 7.054], [0.389, 1.181, 3.463], [3.212, 0.723, 5.938], [2.645, 2.355, 9.28], [6.961, 0.57, 7.949], [5.086, 2.211, 2.058]], "O": [[8.851, 7.164, 7.457], [2.104, 9.102, 1.971], [6.089, 4.545, 1.411], [0.587, 1.139, 9.006], [2.257, 9.995, 4.783], [10.256, 8.972, 6.474], [1.358, 8.027, 6.135], [1.547, 2.989, 0.247], [9.94, 2.87, 5.048], [2.896, 1.999, 2.67], [9.578, 8.763, 2.134], [2.144, 5.439, 6.105], [10.877, 9.6, 9.227], [10.909, 9.485, 4.154], [3.831, 6.894, 1.014], [4.533, 3.413, 4.016], [10.943, 5.04, 0.437], [5.109, 4.347, 10.007], [6.805, 8.699, 1.685], [2.004, 2.579, 4.984], [9.168, 1.295, 3.041], [10.901, 6.84, 3.381], [3.947, 9.467, 10.669], [6.738, 7.983, 6.215], [2.297, 9.003, 8.553], [6.525, 6.121, 3.609], [5.826, 6.071, 7.966], [2.964, 0.294, 8.174], [8.922, 1.91, 8.583], [8.258, 9.637, 8.35], [8.702, 7.943, 4.527], [7.757, 5.411, 5.792], [3.638, 1.306, 0.219], [8.295, 6.259, 1.325], [2.834, 6.108, 8.661], [0.079, 3.303, 2.46], [2.42, 4.638, 3.178], [6.589, 3.253, 7.734], [0.832, 10.895, 6.571], [2.838, 7.302, 3.859], [8.958, 8.29, 10.561], [0.207, 6.831, 8.558], [4.591, 9.349, 3.074], [10.396, 5.882, 6.022], [8.03, 3.774, 3.269], [7.698, 4.364, 10.101], [6.491, 2.305, 0.221], [1.574, 7.72, 10.871], [5.802, 0.053, 1.354], [6.797, 10.651, 3.59], [5.506, 0.581, 5.872], [9.201, 4.547, 7.917], [4.988, 8.483, 8.256], [1.373, 3.792, 8.04], [4.346, 7.106, 6.032], [7.458, 1.878, 4.873], [0.836, 0.547, 1.369], [5.339, 0.004, 9.262], [3.872, 3.943, 7.53], [9.194, 10.927, 10.509], [9.903, 2.54, 0.138], [7.905, 10.506, 5.998]], "Si": [[8.768, 2.5, 4.002], [8.995, 5.679, 6.791], [5.97, 9.823, 2.454], [2.474, 4.862, 7.586], [6.383, 3.877, 10.936], [10.046, 8.178, 3.592], [0.082, 3.489, 0.856], [0.744, 9.535, 5.603], [5.453, 7.444, 7.121], [2.909, 3.222, 3.793], [6.874, 0.313, 5.068], [9.294, 9.551, 9.566]]}}, "structure_relaxed_by_dft": {"cubic_cell_side_angstrom": 10.981, "positions_angstrom": {"Al": [[8.435, 8.903, 6.674], [7.427, 5.187, 2.385], [5.363, 4.384, 8.253], [8.096, 3.424, 8.628], [3.93, 9.845, 8.782], [2.678, 6.988, 5.535], [2.922, 9.016, 3.48], [2.149, 1.584, 1.128], [4.807, 0.07, 10.877], [1.686, 7.439, 9.134], [3.008, 8.393, 0.692], [10.069, 1.372, 9.839], [10.795, 7.354, 6.953], [8.3, 7.962, 1.199], [7.338, 6.904, 4.882], [1.236, 10.537, 8.329]], "Ca": [[0.259, 9.556, 0.751], [4.762, 6.724, 10.002], [0.334, 4.685, 4.344], [1.383, 6.225, 1.743], [6.224, 3.698, 5.393], [8.173, 1.074, 1.161], [9.565, 5.979, 9.998], [4.372, 5.912, 2.914], [10.937, 2.39, 7.033], [0.398, 1.156, 3.475], [3.208, 0.745, 5.937], [2.642, 2.352, 9.288], [6.964, 0.57, 7.941], [5.073, 2.205, 2.065]], "O": [[8.841, 7.156, 7.439], [2.111, 9.122, 1.966], [6.074, 4.517, 1.412], [0.603, 1.138, 9.019], [2.249, 9.993, 4.782], [10.237, 8.968, 6.461], [1.353, 8.018, 6.124], [1.544, 2.987, 0.263], [9.919, 2.88, 5.062], [2.878, 1.982, 2.686], [9.565, 8.747, 2.12], [2.139, 5.432, 6.088], [10.866, 9.589, 9.204], [10.893, 9.481, 4.144], [3.836, 6.897, 1.012], [4.52, 3.391, 4.025], [10.93, 5.041, 0.444], [5.09, 4.332, 9.994], [6.799, 8.682, 1.676], [1.975, 2.586, 4.994], [9.176, 1.283, 3.055], [10.893, 6.833, 3.373], [3.94, 9.475, 10.654], [6.73, 7.975, 6.206], [2.3, 9.0, 8.543], [6.512, 6.107, 3.598], [5.819, 6.063, 7.959], [2.962, 0.307, 8.162], [8.928, 1.898, 8.568], [8.239, 9.621, 8.341], [8.689, 7.93, 4.511], [7.737, 5.401, 5.782], [3.631, 1.311, 0.232], [8.272, 6.24, 1.304], [2.836, 6.102, 8.646], [0.072, 3.298, 2.472], [2.416, 4.633, 3.18], [6.589, 3.241, 7.728], [0.824, 10.893, 6.568], [2.827, 7.304, 3.845], [8.96, 8.274, 10.545], [0.21, 6.822, 8.544], [4.592, 9.338, 3.085], [10.382, 5.876, 6.007], [8.025, 3.763, 3.25], [7.685, 4.346, 10.09], [6.47, 2.278, 0.209], [1.58, 7.719, 10.854], [5.791, 0.052, 1.355], [6.805, 10.637, 3.579], [5.49, 0.585, 5.853], [9.197, 4.54, 7.911], [4.983, 8.478, 8.247], [1.383, 3.783, 8.043], [4.337, 7.097, 6.021], [7.445, 1.879, 4.863], [0.816, 0.551, 1.37], [5.333, 0.017, 9.242], [3.88, 3.943, 7.49], [9.184, 10.913, 10.498], [9.886, 2.543, 0.143], [7.89, 10.489, 5.99]], "Si": [[8.763, 2.5, 4.002], [8.98, 5.664, 6.779], [5.967, 9.81, 2.449], [2.478, 4.856, 7.569], [6.366, 3.855, 10.92], [10.034, 8.173, 3.581], [0.075, 3.489, 0.868], [0.734, 9.529, 5.601], [5.446, 7.435, 7.113], [2.894, 3.215, 3.801], [6.866, 0.315, 5.056], [9.284, 9.54, 9.55]]}}, "run_times": ["melt and quench on the learned potential PET-MAD-S 1.6 (with VASP's single points, to correct its pressure), 6 runs (96 to 104 atoms): 3,024 to 3,681 s each on 4 vCPUs (Intel Xeon).", "r²SCAN+rVV10 relaxation in VASP, 6 runs (96 to 104 atoms): 297 to 1,062 s each on 16 vCPUs (AMD EPYC, Intel Xeon).", "r²SCAN response to a field in VASP, 4 runs (96 to 104 atoms): 676 to 2,021 s each on 16 vCPUs (AMD EPYC, Intel Xeon).", "r²SCAN+rVV10 force constants in VASP, 4 runs (96 to 104 atoms): 304 to 639 s each on 16 vCPUs (AMD EPYC, Intel Xeon).", "r²SCAN+rVV10 elastic constants in VASP, 6 runs (96 to 104 atoms): 616 to 1,332 s each on 16 vCPUs (AMD EPYC, Intel Xeon).", "HSE06 levels in VASP, 4 runs (96 to 104 atoms): 137 to 198 s each on 16 vCPUs (AMD EPYC, Intel Xeon).", "r²SCAN optical spectrum in VASP, 4 runs (96 to 104 atoms): 603 to 1,067 s each on 16 vCPUs (AMD EPYC)."]}